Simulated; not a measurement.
{"formula": "Ag2HgGeTe3S", "space_group": "Cm", "property": "effective masses", "method": {"name": "r²SCAN+rVV10 without spin–orbit coupling or phonons, as the bare bands' conductivity masses, averaged over each edge's carriers at 300 K", "program": "The DFT code and BoltzTraP2 26.3.1"}, "notes": ["A carrier's mass is the harmonic mean over directions.", "The distance to the next band is the least at one k-point, among the states within 0.1 eV of the edge.", "Spin–orbit coupling on its heavy atoms can change the masses markedly.", "The remaining notes are on the crystal's structure and ground state.", "The ground state's two gaps alone don't show whether spin–orbit coupling has inverted the bands.", "r²SCAN+rVV10 puts Cu's and Ag's filled d levels too high, so such a compound's gap is typically 0.6 to 1.1 eV too narrow, and can close."], "caution": "Some of these results are doubtful; see the notes after them.", "structure": {"cell": {"a": 8.753, "b": 8.765, "c": 7.413, "beta": 125.43}, "sites": [["Ag", "4b", 0, 0.217, 0], ["Hg", "2a", 0.4256, 0, 0.5103], ["Ge", "2a", 0.9636, 0, 0.5453], ["Te", "2a", 0.3332, 0, 0.8138], ["Te", "4b", 0.3771, 0.2689, 0.2792], ["S", "2a", 0.8436, 0, 0.7389]], "relaxed_in": "r²SCAN+rVV10", "starting_structure": "a calculated one from the Open Quantum Materials Database"}, "values": {"electron_mass_mₑ": 0.14, "electron_masses_by_direction_mₑ": {"along b": 0.096, "at 15° from the normal to the ab plane": 0.16, "at 15° from a": 0.24}, "electron_density_of_states_mass_mₑ": 0.16, "effective_density_of_conduction_states_at_300_K_per_cm3": 1.6e+18, "conduction_bottom_at": "Γ", "distance_to_the_next_conduction_band_eV": 1.08, "hole_mass_mₑ": 0.43, "hole_masses_by_direction_mₑ": {"along b": 0.22, "normal to the ab plane": 0.56, "along a": 1.6}, "hole_density_of_states_mass_mₑ": 0.72, "effective_density_of_valence_states_at_300_K_per_cm3": 1.5e+19, "valence_top_at": "Γ", "distance_to_the_next_valence_band_eV": 0.03}, "ground_state": {"method": "r²SCAN+rVV10", "program": "dft", "energy_above_hull_meV_per_atom": 37, "magnetic_order": "none"}, "notes_on_the_results": {"notes": ["The gap of these bands, 0.35 eV, is well under HSE06's with spin–orbit coupling, 0.60, so a light band's mass is probably too light."], "on_the_method": {"known_error": "These bands' gap is far from HSE06's, which our tests don't cover, and a light band's mass can then be off by a factor of two or more."}}, "run_times": {"this_property": ["r²SCAN+rVV10 single point with band energies, 5 runs (8 atoms, 100 k-points): from 10 s (bands at 72 k-points) to 26 s (bands at 278 k-points) on 16 vCPUs (AMD EPYC), summing to 94 s.", "r²SCAN+rVV10 single point with band energies (8 atoms, 100 k-points, bands at 25 k-points): 24 s on 4 vCPUs (AMD EPYC).", "BoltzTraP2, band interpolation and Boltzmann transport (8 atoms, 3 bands, 605 irreducible k-points): 22 s on 4 vCPUs (Intel Xeon).", "Together these used 28 vCPU-minutes."]}}